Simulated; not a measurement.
{"formula": "Li2PbRuF8", "space_group": "C2/m", "property": "effective masses", "method": {"name": "r²SCAN without spin–orbit coupling or phonons, as the bare bands' conductivity masses, averaged over each edge's carriers at 300 K", "program": "The DFT code and BoltzTraP2 26.3.1"}, "notes": ["A carrier's mass is the harmonic mean over directions.", "The distance to the next band is the least at one k-point, among the states within 0.1 eV of the edge.", "Spin–orbit coupling on its heavy atoms can change the masses markedly.", "The moments are held in their order, which a real crystal may have lost at 300 K. Another order, even of nearly the same energy, can halve or double a heavy mass.", "Values are capped at 50 mₑ. A heavier mass is only rough, and the interpolation's noise can make it far too light.", "The remaining notes are on the crystal's structure and ground state.", "The magnetic orders were compared without spin–orbit coupling, which is strong on Ru, and can change which is lowest.", "r²SCAN can choose the wrong magnetic order, or give one to a crystal that really has none."], "caution": "Some of these results are doubtful; see the notes after them.", "structure": {"cell": {"a": 7.292, "b": 6.198, "c": 7.181, "beta": 97.73}, "sites": [["Li", "4i", 0.4698, 0, 0.7934], ["Pb", "2a", 0, 0, 0], ["Ru", "2c", 0, 0, 0.5], ["F", "4i", 0.2575, 0, 0.5316], ["F", "4i", 0.3277, 0, -0.0038], ["F", "8j", -0.0065, 0.2144, 0.298]], "relaxed_in": "r²SCAN", "starting_structure": "a calculated one from the Alexandria database"}, "values": {"electron_mass_mₑ": "over 50", "electron_masses_by_direction_mₑ": {"at 20° from [101]": "over 50", "at 21° from c": "over 50", "along b": "over 50"}, "electron_density_of_states_mass_mₑ": 34, "effective_density_of_conduction_states_at_300_K_per_cm3": 4.9e+21, "distance_to_the_next_conduction_band_of_its_spin_eV": 0.07, "hole_mass_mₑ": 18, "hole_masses_by_direction_mₑ": {"at 5° from c": 11, "at 5° from the normal to the bc plane": 26, "along b": 27}, "hole_density_of_states_mass_mₑ": 13, "effective_density_of_valence_states_at_300_K_per_cm3": 1.2e+21, "distance_to_the_next_valence_band_of_its_spin_eV": 0.57}, "ground_state": {"method": "r²SCAN", "program": "dft", "energy_above_hull_meV_per_atom": 71, "magnetic_order": "antiferromagnetic", "kind_of_order_is_decided_in_this_method": false}, "notes_on_the_results": {"notes": ["Electrons: 350 mₑ at 20° from [101], 710 at 21° from c and 2600 along b, with a harmonic mean of 650. Their density-of-states mass, with all bands and valleys, is 33.7 mₑ. At the edge's own wavevector, the next band of its spin lies 0.09 eV higher. Among the states within 0.1 eV of the edge, that vertical distance falls to about 0.07 eV.", "The gap of these bands, 0.98 eV, is well under HSE06's, 2.64, so their edges may be other states than the real ones, or have other shapes.", "The magnetic cell is twice as large as the crystal's primitive cell. That folds the bands, so the next band can be the same one, brought from another wavevector.", "The remaining notes are on the crystal's structure and ground state.", "The magnetic order is undecided, since the lowest states are too close to rank with confidence.", "The gap depends on the order: in r²SCAN and on the same k-points, another state, with a net moment of 2.0 μB per formula unit, has a gap that is 0.23 eV narrower.", "Without a U, the gap in r²SCAN of a compound with moments on an open d shell can be several times too narrow."], "on_the_method": {"known_error": "We have no test on magnets or on bands as narrow as its electrons' and holes', whose masses depend strongly on the functional, and whose real carriers often hop as small polarons."}}, "run_times": {"this_property": ["r²SCAN single point with band energies, 4 runs (24 atoms, 128 k-points, spin-polarised): from 23 s (bands at 58 k-points) to 3.7 min (bands at 320 k-points) on 16 vCPUs (Intel Xeon), summing to 6.9 min.", "BoltzTraP2, band interpolation and Boltzmann transport (24 atoms, 6 bands, 85 irreducible k-points): 3 s on 4 vCPUs (Intel Xeon).", "Together these used 1.8 vCPU-hours."]}}